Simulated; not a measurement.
{"material": "NiCuSb2", "space_group": "P-3m1 (164)", "method": "Plane-wave PAW DFT in our DFT code, on a perfect, fully ordered crystal, which may really be disordered, or stable only at another pressure or temperature. The main method, r²SCAN, relaxed it at 0 K within its space group, and searched its primitive cell for a lower electronic or magnetic state. Its Fermi surface is in r²SCAN, PBEsol, LAK (the meta-GGA of Lebeda, Aschebrock and Kümmel), HSE06 and r²SCAN with spin–orbit coupling, all from that structure and any moments, with no further search. Spin–orbit coupling is left out unless it's named. The interpolated bands were cut into sheets at a row of energies, for a thermal mean at 295 K, and Chambers's formula was summed over the electrons' semiclassical orbits on them, without magnetic breakdown. Except in any section on phonons, the scattering isn't calculated. Every state is assumed to have either the same mean free path λ or the same relaxation time, whose size then cancels from the weak-field Hall coefficient. In HSE06 and r²SCAN with spin–orbit coupling the sheets are the program's coarser ones, since the run with the usual ones failed. The Hall tensors for assumed scattering in HSE06 and r²SCAN with spin–orbit coupling, at 295 K, and any bands' parts of them, come instead from further runs, in which our own code summed the weak-field limit of Chambers's formula over the sheets' triangles, with no orbits. Those sheets were cut at the usual accuracy, though in HSE06 and r²SCAN with spin–orbit coupling without the program's optional refinement.", "definitions": "The Hall tensor R is that of E = (R B) × J, and is negative for electrons. Its mean is a third of its trace. The Hall density is 1/|eR|, from that mean, and counts the carriers only for a single round pocket. ρλ is the resistivity times an equal path, and its mean is that of the mean conductivity. The Hall mobility is the size of the mean R over the mean resistivity, so in an anisotropic metal it mixes directions. It's left out where the anisotropy is extreme, or puts it above the mobility for every choice of axes. The ballistic conductance is per area of the named plane. x lies along a, y in the plane of a and b, and z at right angles to both.", "tests": "Our tests, as shares of a Hall tensor's largest component (or of 0.5e-10 m³/C, if that is more), for assumed scattering: in the main method, finer meshes and sheets moved about 4,000 metals' tensors at 0 K by a median 0.3%, about one in 100 by over 10%, and the worst by 56%. Our own sum over the triangles stands in for the orbits where the usual sheets failed, where ρλ differs over tenfold between directions, or where the tensors at 0 and 295 K lie very far apart. In PBEsol, VASP with BoltzTraP2 repeated 131 cells of up to 8 atoms within a median 2.5% for equal paths and 5% for equal times, though a tenth were over about 20% off, and the worst 73%. The finer settings moved the mean transverse magnetoresistance at 100 T nm by a median 0.3% of itself and up to 20%, where it's over 0.001%. HSE06's k-mesh is twice as coarse as the others', and neither it nor the phonons' meshes were tested.", "lab_check": "Our Hall coefficients missed their lab check, which was fixed beforehand for equal paths. In 15 nonmagnetic compounds at room temperature, two of them silicides and none an aluminide, the main method's differed from the measured ones by a median 59%, with one sign wrong, and 5 of 14 elements' signs were wrong too. For equal times the compounds' differed by 57%, with no sign wrong. With the phonons' own scattering they differed by 39%, with no sign wrong, in the 14 that gave a value. Most of the measurements are of films or were read off figures, and three doubtful ones were left out. Other studies of three of our worst misses, which we looked for only afterwards, differ from those used by up to tenfold and lie nearer to ours, so these figures may overstate our errors up to twofold.", "doubts": ["Some of these results are doubtful; see the notes after them."], "with_the_phonons'_scattering": {"method": "The linearised Boltzmann equation was solved at 295 K, at each functional's own 0 K lattice and without spin–orbit coupling, with harmonic phonons and their couplings from density-functional perturbation theory. It leaves out thermal expansion, anharmonicity, defects and all other scattering. The mean free path is ρλ over the resistivity, averaged over three axes.", "doubts": ["Some of these results are doubtful; see the notes after them."], "by_method": {"r²SCAN": {"Hall_coefficient_1e-10_m3_C": {"field along a": -0.038, "field along c": -0.199, "mean": -0.092}, "resistivity_uohm_cm": {"along a": 7.91, "along c": 13.6, "mean": 9.2}, "mean_free_path_nm": 12.5, "Hall_mobility_cm2_V_s": 1.0, "cell_lengths_A": [4.063, 4.063, 5.11]}, "PBEsol": {"Hall_coefficient_1e-10_m3_C": {"field along a": -0.285, "field along c": -0.275, "mean": -0.282}, "resistivity_uohm_cm": {"along a": 7.38, "along c": 12.4, "mean": 8.54}, "mean_free_path_nm": 12.7, "Hall_mobility_cm2_V_s": 3.3, "cell_lengths_A": [4.044, 4.044, 5.049]}, "RPBE": {"Hall_coefficient_1e-10_m3_C": {"field along a": -0.3, "field along c": -0.282, "mean": -0.294}, "resistivity_uohm_cm": {"along a": 9.23, "along c": 16.8, "mean": 10.9}, "mean_free_path_nm": 10.8, "Hall_mobility_cm2_V_s": 2.7, "cell_lengths_A": [4.143, 4.143, 5.206]}}, "the_resistivity's_lab_check": "This method missed its lab check. At room temperature the main method differed from the measured phonon-limited resistivities of 10 compounds by a factor of 1.6 on average (7 too low). Studies of one compound can differ by 70%. It differed from 16 less certain values, most of which include defects' resistance, by a factor of 1.9 on average (15 too low).", "notes_on_the_results": {"doubts": ["In r²SCAN the program puts the Hall tensor's numerical error at over 5%."]}}, "Hall_coefficient_at_295_K_for_assumed_scattering_1e-10_m3_C": {"r²SCAN": {"equal_mean_free_paths": {"field along a": 1.11, "field along c": 1.35, "mean": 1.19}, "equal_relaxation_times": {"field along a": -0.161, "field along c": 0.426, "mean": 0.035}}, "PBEsol": {"equal_mean_free_paths": {"field along a": 0.829, "field along c": 1.25, "mean": 0.968}, "equal_relaxation_times": {"field along a": -0.473, "field along c": 0.332, "mean": -0.204}}, "LAK": {"equal_mean_free_paths": {"field along a": 1.43, "field along c": 1.57, "mean": 1.48}, "equal_relaxation_times": {"field along a": 0.227, "field along c": 0.683, "mean": 0.379}}, "HSE06": {"equal_mean_free_paths": {"field along a": 1.19, "field along c": 1.53, "mean": 1.3}, "equal_relaxation_times": {"field along a": 0.01, "field along c": 0.831, "mean": 0.284}}, "r²SCAN with spin–orbit coupling": {"equal_mean_free_paths": {"field along a": 1.16, "field along c": 1.05, "mean": 1.12}, "equal_relaxation_times": {"field along a": -0.249, "field along c": 0.1, "mean": -0.132}}}, "its_mean_for_equal_paths": {"sign": "All 5 methods with a value have it positive, though they share that assumption.", "range_across_methods_1e-10_m3_C": 0.512, "as_percent_of_their_mean_size": 42.0, "equal_times_give_the_opposite_sign_in": ["PBEsol", "r²SCAN with spin–orbit coupling"]}, "by_band_in_r²SCAN_for_equal_paths": {"about": "The bands near the Fermi level, upwards in energy, but for those with next to no part. Two that a screw axis sticks together on a face of the zone count as one.", "bands": [{"percent_of_the_conductivity": 0.1, "part_of_the_mean_Hall_coefficient_1e-10_m3_C": 0.024}, {"percent_of_the_conductivity": 9.3, "part_of_the_mean_Hall_coefficient_1e-10_m3_C": 0.726}, {"percent_of_the_conductivity": 15.9, "part_of_the_mean_Hall_coefficient_1e-10_m3_C": 0.734}, {"percent_of_the_conductivity": 74.7, "part_of_the_mean_Hall_coefficient_1e-10_m3_C": -0.292}]}, "magnetoresistance": {"about": "The rise of the resistivity in a field, in % and to no finer than 0.001, for equal paths. It depends only on the field times the path. A mean is over fields and currents along x, y and z. These values have no lab check.", "transverse_mean": {"r²SCAN": {"100 T nm": 1.2, "1000 T nm": 34.0}, "PBEsol": {"100 T nm": 1.1, "1000 T nm": 34.0}, "LAK": {"100 T nm": 1.1, "1000 T nm": 32.0}, "HSE06": {"100 T nm": 1.2, "1000 T nm": 34.0}, "r²SCAN with spin–orbit coupling": {"100 T nm": 1.1, "1000 T nm": 33.0}}, "longitudinal_mean": {"r²SCAN": {"100 T nm": 0.73, "1000 T nm": 20.0}, "PBEsol": {"100 T nm": 0.69, "1000 T nm": 19.0}, "LAK": {"100 T nm": 0.7, "1000 T nm": 20.0}, "HSE06": {"100 T nm": 0.71, "1000 T nm": 20.0}, "r²SCAN with spin–orbit coupling": {"100 T nm": 0.67, "1000 T nm": 20.0}}, "in_r²SCAN_at_100_T_nm": {"field along x": {"current along x": 0.55, "current along y": 0.82, "current along z": 1.8}, "field along y": {"current along x": 0.82, "current along y": 0.55, "current along z": 1.8}, "field along z": {"current along x": 1.1, "current along y": 1.1, "current along z": 1.1}}}, "Fermi_surface": {"r²SCAN": {"rho_lambda_1e-16_ohm_m2": {"along a": 10.3, "along c": 15.6, "mean": 11.6}, "mean_speed_1e5_m_s": 9.19, "ballistic_conductance_1e15_S_m2": {"(0001)": 0.563, "(10-10)": 0.691, "(11-20)": 0.701, "(10-11)": 0.636}}, "PBEsol": {"rho_lambda_1e-16_ohm_m2": {"along a": 9.97, "along c": 15.4, "mean": 11.3}, "mean_speed_1e5_m_s": 8.84, "ballistic_conductance_1e15_S_m2": {"(0001)": 0.574, "(10-10)": 0.712, "(11-20)": 0.726, "(10-11)": 0.654}}, "LAK": {"rho_lambda_1e-16_ohm_m2": {"along a": 10.7, "along c": 16.4, "mean": 12.1}, "mean_speed_1e5_m_s": 9.28, "ballistic_conductance_1e15_S_m2": {"(0001)": 0.536, "(10-10)": 0.664, "(11-20)": 0.672, "(10-11)": 0.609}}, "HSE06": {"rho_lambda_1e-16_ohm_m2": {"along a": 10.4, "along c": 16.7, "mean": 11.9}, "mean_speed_1e5_m_s": 11.0, "ballistic_conductance_1e15_S_m2": {"(0001)": 0.531, "(10-10)": 0.68, "(11-20)": 0.69, "(10-11)": 0.624}}, "r²SCAN with spin–orbit coupling": {"rho_lambda_1e-16_ohm_m2": {"along a": 10.5, "along c": 16.1, "mean": 11.9}, "mean_speed_1e5_m_s": 8.97, "ballistic_conductance_1e15_S_m2": {"(0001)": 0.549, "(10-10)": 0.677, "(11-20)": 0.688, "(10-11)": 0.622}}}, "at_0_K": {"Hall_coefficient_1e-10_m3_C": {"r²SCAN": {"equal_mean_free_paths": {"field along a": 1.08, "field along c": 1.37, "mean": 1.18}, "equal_relaxation_times": {"field along a": -0.186, "field along c": 0.432, "mean": 0.02}}}, "largest_change_of_a_component_with_finer_meshes_and_sheets_in_r²SCAN": {"equal_mean_free_paths": {"1e-10_m3_C": 0.004, "percent_of_the_largest_component": 0.3}, "equal_relaxation_times": {"1e-10_m3_C": 0.003, "percent_of_the_largest_component": 0.7}}}, "copper_calculated_likewise": {"Hall_coefficient_at_295_K_1e-10_m3_C": {"with_the_phonons'_scattering": {"r²SCAN": -0.399, "PBEsol": -0.389, "RPBE": -0.477}, "equal_mean_free_paths": {"r²SCAN": -0.357, "PBEsol": -0.358, "LAK": -0.35, "HSE06": -0.375}, "equal_relaxation_times": {"r²SCAN": -0.452, "PBEsol": -0.453, "LAK": -0.444, "HSE06": -0.472}}, "transverse_magnetoresistance_at_100_T_nm_percent": {"r²SCAN": 0.027, "PBEsol": 0.027, "LAK": 0.027, "HSE06": 0.028}}, "structure_in_r²SCAN": {"conventional_cell": {"lengths_A": [4.063, 4.063, 5.1103], "angles_deg": [90.0, 90.0, 120.0]}, "primitive_vectors_A": [[4.063, 0.0, 0.0], [-2.0315, 3.5186, 0.0], [0.0, 0.0, 5.1103]], "fractional_sites": [["Ni", 0.0, 0.0, 0.0], ["Cu", 0.0, 0.0, 0.5], ["Sb", 0.3333, 0.6667, 0.2255], ["Sb", 0.6667, 0.3333, 0.7745]]}, "notes_on_the_results": {"doubts": ["The mean Hall coefficient's sign depends on the scattering: r²SCAN's for equal paths is the opposite of that for the phonons' own scattering in r²SCAN, PBEsol and RPBE, and so may be wrong."]}, "run_times": ["r²SCAN relaxation of the crystal, with a search for lower electronic states, in our DFT code (4 atoms): 80 s on 32 vCPUs (AMD EPYC 9755).", "r²SCAN Fermi sheets at 295 K, with their orbits in a magnetic field, in our DFT code (4 atoms): 569 s on 16 vCPUs (Intel Xeon).", "r²SCAN Fermi sheets at 0 K, with their orbits in a magnetic field, in our DFT code, 2 runs (4 atoms): 49 to 61 s each on 16 vCPUs (Intel Xeon).", "PBEsol Fermi sheets at 295 K, with their orbits in a magnetic field, in our DFT code (4 atoms): 296 s on 16 vCPUs (Intel Xeon).", "LAK Fermi sheets at 295 K, with their orbits in a magnetic field, in our DFT code (4 atoms): 256 s on 16 vCPUs (AMD EPYC 9755).", "HSE06 Fermi sheets at 295 K, with their orbits in a magnetic field, in our DFT code, in which at least one calculation stopped for want of memory: 273 s on 16 vCPUs (Intel Xeon).", "HSE06 Fermi sheets at 295 K, with their orbits in a magnetic field, in our DFT code (4 atoms): 53 s on 16 vCPUs (Intel Xeon).", "r²SCAN with spin–orbit coupling Fermi sheets at 295 K, with their orbits in a magnetic field, in our DFT code, in which at least one calculation stopped for want of memory: 72 s on 16 vCPUs (Intel Xeon).", "r²SCAN with spin–orbit coupling Fermi sheets at 295 K, with their orbits in a magnetic field, in our DFT code (4 atoms): 33 s on 16 vCPUs (AMD EPYC).", "r²SCAN phonons and their Hall coefficient, in our DFT code (4 atoms): 797 s on 32 vCPUs (AMD EPYC).", "PBEsol relaxation of the crystal, with a search for lower electronic states, in our DFT code (4 atoms): 56 s on 32 vCPUs (AMD EPYC 9755).", "PBEsol phonons and their Hall coefficient, in our DFT code (4 atoms): 1,590 s on 32 vCPUs (Intel Xeon).", "RPBE relaxation of the crystal, with a search for lower electronic states, in our DFT code (4 atoms): 57 s on 32 vCPUs (Intel Xeon).", "RPBE phonons and their Hall coefficient, in our DFT code (4 atoms): 867 s on 32 vCPUs (AMD EPYC 9755).", "HSE06 Fermi sheets at 295 K, for the sum over their triangles, in our DFT code (4 atoms): 297 s on 16 vCPUs (Intel Xeon).", "r²SCAN with spin–orbit coupling Fermi sheets at 295 K, for the sum over their triangles, in our DFT code (4 atoms): 117 s on 16 vCPUs (Intel Xeon)."]}